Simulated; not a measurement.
{"material": "amorphous SiO₂/largely crystalline HfO₂ with an oxide layer of 50% Dy and 50% W", "family": "dipole layers between amorphous silica and largely crystalline hafnia", "design": {"dopant": "Dy", "codopant": "W", "share": 50}, "added_cations_1e14_per_cm2": {"Dy": 3.63, "W": 3.63}, "method": "Learned potentials made this structure. NEP89 quenched the two films, and PET-MAD relaxed them, and then, with every mass set to 25 u, melted the middle of the stack at 5000 K, held it at 3200 K for 4.5 ps, cooled it to 1400 K in 9 ps and then to 100 K, and relaxed it. r²SCAN in our DFT code at 500 eV (PAW, Γ point, dipole correction) then relaxed it for up to 12 steps, towards 0.12 eV/Å. Atoms tagged 0 stayed where the potentials put them, and those tagged 2 moved as one body. The undoped stacks' and crystalline oxides' values were calculated beforehand in our DFT code, with the same PAW files. A threshold shift is the vacuum step of a blank, which is the same stack with a layer of HfO₂, less this stack's. The learned potential is poor for open 4f shells, so it melted Y in place of Dy, and only the DFT relaxation tells the two apart. There Dy is trivalent, with its 4f electrons held in the core, so their levels are left out of the gap.", "check_against_measurements": "This method missed its check: for six elements, differences between mean shifts were 0.32 V off, where 0.25 was allowed and predicting no change gives 0.44. That supports a large change's direction, and not its size. The other quantities are unchecked. Measured with Dy alone, in other stacks: about −0.25 V from a 1 nm cap, of which an unknown share reached the interface (Van Elshocht et al., Journal of Vacuum Science and Technology B 27, 209, 2009). No measured shift was compared for W.", "limits": "There is no silicon channel, gate metal or fixed charge, and the layer was put at the interface by hand. The potentials have no explicit long-range electrostatics. PET-MAD's energies favour large dipoles more than r²SCAN's do, so it probably exaggerates differences between layers. The slab's free faces can set its gap. The melt's height is fixed by an assumed volume for each oxide, which the added thickness mostly repeats.", "note": "This is one small glass. Its step scatters from glass to glass by 0.6 to 1.2 V, depending on the layer, so only the mean of many is a prediction. A state's shares are as our DFT code divides it among the atoms, and another division would give other shares.", "caution": "Some of these results are doubtful; see the notes after them.", "zero_of_the_shifts": "The blank only adds HfO₂ to HfO₂, which should shift nothing, yet its vacuum step lies 0.26 ± 0.05 V from that of the stack with no layer, for an unknown cause. So the zero of these shifts is unsure by about that much, and those from the blank were mostly more negative than the measured ones.", "threshold_shift_of_all_cells_V": {"mean": -0.297, "standard_error": 0.073, "cells": 128, "mean_from_the_stack_with_no_layer": -0.032}, "r2SCAN": {"vacuum_step_hafnia_less_silica_eV": -0.97, "slab_gap_eV": 2.893, "highest_filled_state_shares": {"Si": 0.03, "O": 0.95, "Hf": 0.0, "Dy": 0.02, "W": 0.0}, "lowest_empty_state_shares": {"Si": 0.02, "O": 0.41, "Hf": 0.01, "Dy": 0.01, "W": 0.55}, "threshold_shift_V": -0.862, "largest_force_left_eV_per_angstrom": 0.096, "dopants": {"Dy": {"effective_coordination_number": 4.5, "oxygen_bond_angstrom": 2.226, "share_of_its_oxygens_on_Si": 0.53, "share_of_its_oxygens_on_Hf": 0.35}, "W": {"effective_coordination_number": 4.57, "oxygen_bond_angstrom": 1.841, "share_of_its_oxygens_on_Si": 0.32, "share_of_its_oxygens_on_Hf": 0.53}}, "Si_O_Si_bridges": 41, "oxygens_on_one_Si": 14, "O_O_bonds": 0}, "structure_from_the_learned_potentials": {"cell_angstrom": [10.5, 10.5, 30.0], "elements": "Si O O O O Si O Si O O O O O O O O Si O O O O Si Si O Si Si Si Si O O O O O O O O O Si O O O Si Si O O O Si O Si Si Si Si O O Si O O O O O O O Si Si O O Si Si O Si O O Hf O O O Hf O O Hf O Hf Hf Hf O O O Hf Hf Hf O O O O O O O O O O O Hf O Hf Hf O O O Hf Hf O Hf O Hf O O O O O Hf Hf O O O O O Hf O O O O Hf Hf O Hf O O O O O O O Hf Hf O O O O O O Dy W O O O W Dy O O O O O W O W Dy O Dy O O", "tags": "11111001100110100000000001110111011111111100100110011011011010110000000121211111112121121212121212212222112111111121222221222111221221112222122211111111111111111111111111", "positions_angstrom": [[2.518, 9.566, 10.906], [5.67, 4.6, 11.791], [0.721, 0.272, 14.544], [0.03, 6.488, 11.516], [3.917, 10.269, 10.4], [8.188, 0.898, 6.824], [1.486, 5.811, 5.176], [7.026, 1.544, 13.332], [1.462, 4.862, 15.075], [5.612, 6.841, 7.172], [10.018, 4.666, 8.435], [10.2, 3.859, 11.116], [0.105, 2.679, 14.647], [2.063, 1.444, 7.795], [9.773, 4.937, 13.488], [3.98, 1.221, 5.847], [5.26, 0.381, 6.418], [0.76, 6.857, 7.491], [5.217, 0.581, 8.018], [10.128, 4.132, 5.928], [8.543, 2.496, 7.151], [6.962, 6.324, 7.97], [1.515, 7.2, 6.085], [6.756, 0.891, 6.012], [4.861, 9.972, 9.126], [1.622, 6.492, 11.159], [0.615, 2.542, 10.886], [0.094, 9.24, 14.226], [9.312, 0.175, 5.85], [4.775, 4.045, 14.159], [8.126, 5.408, 11.426], [6.119, 7.142, 11.601], [3.102, 7.544, 6.298], [2.519, 10.146, 12.454], [7.786, 0.674, 12.166], [2.286, 7.978, 11.017], [6.25, 9.467, 9.737], [1.008, 1.638, 13.736], [1.435, 10.217, 9.954], [0.093, 1.773, 9.516], [6.471, 5.606, 9.366], [8.472, 9.651, 12.091], [1.259, 4.335, 5.889], [4.125, 8.691, 8.433], [1.707, 5.76, 9.702], [7.865, 5.227, 7.105], [2.407, 1.551, 6.165], [7.54, 8.669, 13.008], [10.493, 4.308, 14.796], [0.943, 5.465, 8.312], [9.067, 4.085, 7.184], [7.729, 9.177, 9.17], [9.949, 9.457, 12.722], [0.387, 9.993, 7.714], [9.649, 5.164, 11.886], [0.393, 1.639, 12.239], [1.448, 0.438, 5.469], [8.633, 9.229, 10.515], [6.737, 5.874, 13.94], [7.754, 7.709, 8.403], [2.182, 2.89, 10.822], [8.077, 10.421, 8.169], [6.613, 5.775, 10.975], [6.162, 4.424, 13.405], [0.643, 8.482, 5.532], [5.111, 9.277, 6.093], [0.287, 9.986, 6.091], [4.492, 8.036, 6.976], [2.027, 2.975, 5.431], [0.948, 0.635, 8.716], [1.867, 4.512, 7.392], [2.392, 2.766, 17.281], [8.415, 9.666, 23.286], [3.941, 10.337, 15.103], [4.534, 9.659, 24.772], [5.332, 0.242, 18.96], [9.576, 1.031, 20.68], [0.34, 2.276, 19.856], [7.157, 10.404, 17.274], [9.982, 8.037, 20.614], [8.701, 6.175, 21.176], [4.726, 7.823, 20.718], [0.58, 0.905, 24.383], [4.324, 0.827, 20.603], [7.3, 0.917, 23.003], [8.726, 2.844, 21.229], [0.679, 6.356, 20.962], [5.831, 0.912, 24.397], [2.141, 6.2, 19.605], [3.172, 6.15, 23.292], [0.545, 9.939, 20.296], [1.725, 9.652, 24.81], [5.689, 2.577, 20.076], [4.534, 6.154, 24.774], [5.777, 5.968, 19.995], [1.726, 6.15, 24.811], [9.446, 9.137, 15.33], [6.979, 6.166, 24.824], [1.729, 2.651, 24.81], [3.418, 6.088, 21.228], [4.584, 4.41, 22.809], [0.582, 7.903, 24.388], [4.58, 0.907, 22.811], [0.581, 4.402, 24.386], [5.166, 9.932, 16.887], [0.497, 10.492, 17.593], [4.537, 2.662, 24.766], [0.924, 4.63, 19.216], [4.812, 4.317, 20.67], [7.356, 9.409, 19.219], [2.641, 0.833, 19.398], [6.511, 1.89, 18.257], [7.198, 6.05, 16.949], [9.822, 4.614, 20.674], [9.827, 0.917, 22.799], [1.216, 7.985, 18.959], [9.831, 7.911, 22.804], [4.584, 7.902, 22.814], [9.784, 9.666, 24.757], [5.831, 4.412, 24.399], [8.417, 6.166, 23.292], [8.08, 0.877, 19.336], [7.302, 7.914, 23.006], [6.98, 2.663, 24.819], [6.977, 9.663, 24.816], [8.682, 9.626, 21.187], [2.085, 2.912, 19.152], [3.511, 9.511, 21.114], [2.053, 0.902, 22.995], [9.785, 6.16, 24.765], [7.431, 0.952, 14.727], [8.415, 2.666, 23.288], [3.17, 9.653, 23.293], [3.765, 7.301, 18.994], [5.325, 6.339, 17.926], [2.399, 5.634, 12.308], [9.829, 4.414, 22.803], [2.058, 7.901, 23.002], [7.302, 4.419, 23.008], [2.054, 4.402, 22.997], [6.1, 3.99, 17.666], [9.788, 2.662, 24.759], [5.833, 7.91, 24.401], [3.17, 2.654, 23.288], [2.639, 1.996, 13.658], [3.325, 2.68, 21.083], [4.366, 7.077, 13.526], [3.554, 4.529, 19.115], [6.165, 9.092, 20.762], [9.434, 4.623, 16.04], [8.977, 0.514, 16.146], [8.043, 4.488, 17.261], [4.034, 5.85, 16.486], [8.802, 8.111, 19.056], [1.254, 8.139, 14.312], [6.057, 7.645, 13.603], [4.085, 3.539, 16.329], [7.228, 3.191, 13.358], [5.319, 1.529, 13.01], [8.094, 2.594, 17.084], [5.89, 8.44, 15.224], [3.161, 9.532, 17.609], [1.68, 9.814, 18.659], [5.058, 9.422, 12.914], [4.017, 0.228, 13.405], [3.448, 3.744, 12.251], [5.137, 1.557, 16.797], [2.623, 6.603, 14.685], [5.908, 8.282, 18.028], [8.695, 4.652, 18.874]]}, "structure_after_r2SCAN": {"cell_angstrom": [10.5, 10.5, 30.0], "elements": "Si O O O O Si O Si O O O O O O O O Si O O O O Si Si O Si Si Si Si O O O O O O O O O Si O O O Si Si O O O Si O Si Si Si Si O O Si O O O O O O O Si Si O O Si Si O Si O O Hf O O O Hf O O Hf O Hf Hf Hf O O O Hf Hf Hf O O O O O O O O O O O Hf O Hf Hf O O O Hf Hf O Hf O Hf O O O O O Hf Hf O O O O O Hf O O O O Hf Hf O Hf O O O O O O O Hf Hf O O O O O O Dy W O O O W Dy O O O O O W O W Dy O Dy O O", "tags": "11111001100110100000000001110111011111111100100110011011011010110000000121211111112121121212121212212222112111111121222221222111221221112222122211111111111111111111111111", "positions_angstrom": [[2.518, 9.554, 10.875], [5.713, 4.587, 11.705], [0.778, 0.225, 14.445], [0.07, 6.492, 11.47], [3.91, 10.299, 10.386], [8.188, 0.898, 6.824], [1.486, 5.811, 5.176], [7.103, 1.538, 13.18], [1.622, 4.747, 14.883], [5.612, 6.841, 7.172], [10.018, 4.666, 8.435], [10.255, 3.862, 11.052], [0.17, 2.624, 14.553], [2.063, 1.444, 7.795], [9.847, 4.903, 13.419], [3.98, 1.221, 5.847], [5.26, 0.381, 6.418], [0.76, 6.857, 7.491], [5.217, 0.581, 8.018], [10.128, 4.132, 5.928], [8.543, 2.496, 7.151], [6.962, 6.324, 7.97], [1.515, 7.2, 6.085], [6.756, 0.891, 6.012], [4.861, 9.972, 9.126], [1.659, 6.489, 11.118], [0.643, 2.533, 10.827], [0.162, 9.186, 14.126], [9.312, 0.175, 5.85], [4.832, 3.989, 14.044], [8.184, 5.381, 11.354], [6.214, 7.146, 11.487], [3.102, 7.544, 6.298], [2.541, 10.108, 12.416], [7.885, 0.675, 12.023], [2.328, 7.965, 10.952], [6.253, 9.472, 9.736], [1.082, 1.59, 13.644], [1.428, 10.214, 9.946], [0.07, 1.767, 9.479], [6.484, 5.558, 9.324], [8.544, 9.642, 12.016], [1.259, 4.335, 5.889], [4.125, 8.691, 8.433], [1.745, 5.747, 9.673], [7.865, 5.227, 7.105], [2.407, 1.551, 6.165], [7.608, 8.668, 12.936], [10.618, 4.253, 14.687], [0.943, 5.465, 8.312], [9.067, 4.085, 7.184], [7.729, 9.174, 9.156], [10.027, 9.426, 12.62], [0.387, 9.993, 7.714], [9.704, 5.156, 11.829], [0.432, 1.613, 12.161], [1.448, 0.438, 5.469], [8.682, 9.19, 10.455], [6.786, 5.846, 13.828], [7.754, 7.709, 8.403], [2.208, 2.866, 10.728], [8.077, 10.421, 8.169], [6.67, 5.744, 10.918], [6.211, 4.394, 13.308], [0.643, 8.482, 5.532], [5.111, 9.277, 6.093], [0.287, 9.986, 6.091], [4.492, 8.036, 6.976], [2.027, 2.975, 5.431], [0.948, 0.635, 8.716], [1.867, 4.512, 7.392], [2.379, 2.634, 17.012], [8.498, 9.564, 22.996], [4.046, 10.356, 14.919], [4.618, 9.557, 24.482], [5.433, 0.172, 18.734], [9.662, 0.952, 20.41], [0.455, 2.286, 19.765], [7.218, 10.354, 17.035], [10.062, 7.917, 20.327], [8.811, 6.075, 20.891], [4.815, 7.744, 20.433], [0.664, 0.802, 24.092], [4.392, 0.748, 20.34], [7.383, 0.815, 22.712], [8.765, 2.738, 20.948], [0.779, 6.244, 20.682], [5.915, 0.81, 24.106], [2.215, 6.104, 19.306], [3.256, 6.048, 23.001], [0.643, 9.863, 20.059], [1.809, 9.55, 24.52], [5.772, 2.493, 19.827], [4.618, 6.051, 24.483], [5.85, 5.879, 19.73], [1.81, 6.047, 24.52], [9.505, 9.075, 15.213], [7.063, 6.063, 24.534], [1.813, 2.548, 24.519], [3.494, 5.969, 20.928], [4.668, 4.307, 22.518], [0.666, 7.8, 24.097], [4.664, 0.805, 22.52], [0.665, 4.3, 24.096], [5.24, 9.874, 16.688], [0.562, 10.424, 17.381], [4.621, 2.559, 24.475], [0.998, 4.554, 18.884], [4.884, 4.233, 20.39], [7.46, 9.326, 18.968], [2.708, 0.767, 19.148], [6.595, 1.835, 18.022], [7.304, 6.022, 16.701], [9.935, 4.494, 20.4], [9.911, 0.814, 22.509], [1.285, 7.898, 18.705], [9.915, 7.809, 22.513], [4.668, 7.8, 22.524], [9.868, 9.564, 24.467], [5.915, 4.31, 24.108], [8.501, 6.063, 23.001], [8.219, 0.806, 19.023], [7.386, 7.812, 22.716], [7.064, 2.561, 24.528], [7.061, 9.561, 24.525], [8.765, 9.532, 20.886], [2.155, 2.836, 18.884], [3.582, 9.418, 20.816], [2.137, 0.8, 22.704], [9.869, 6.058, 24.474], [7.497, 0.907, 14.558], [8.499, 2.564, 22.997], [3.254, 9.551, 23.003], [3.841, 7.206, 18.714], [5.424, 6.259, 17.673], [2.445, 5.62, 12.245], [9.913, 4.312, 22.512], [2.142, 7.798, 22.711], [7.386, 4.317, 22.717], [2.138, 4.299, 22.706], [6.181, 3.971, 17.445], [9.871, 2.56, 24.469], [5.917, 7.807, 24.11], [3.254, 2.552, 22.998], [2.703, 1.97, 13.529], [3.409, 2.608, 20.805], [4.434, 7.055, 13.346], [3.644, 4.401, 18.79], [6.257, 8.998, 20.507], [9.614, 4.616, 15.946], [9.061, 0.482, 15.974], [8.128, 4.458, 17.043], [4.108, 5.797, 16.259], [8.896, 8.017, 18.766], [1.319, 8.085, 14.192], [6.116, 7.621, 13.468], [4.104, 3.483, 16.168], [7.298, 3.184, 13.248], [5.412, 1.517, 12.815], [8.15, 2.581, 16.815], [5.904, 8.421, 15.084], [3.23, 9.451, 17.382], [1.753, 9.732, 18.434], [5.135, 9.389, 12.744], [4.114, 0.215, 13.224], [3.482, 3.726, 12.157], [5.19, 1.531, 16.614], [2.711, 6.551, 14.533], [5.989, 8.214, 17.818], [8.742, 4.577, 18.672]]}, "notes_on_the_results": {"known_limit": "Where our DFT code holds a lanthanide's 4f shell in the core, it uses pslibrary's PAW files with an added f projector. That projector was set by agreement with VASP, so a repeat in VASP isn't wholly independent. "}, "run_times": ["melt and quench of 2 cells with the learned potential PET-MAD, 64 runs (170 atoms): 2,054 to 5,430 s each on 4 vCPUs (AMD EPYC, Intel Xeon).", "r²SCAN relaxation in our DFT code, 128 runs (170 atoms): 115 to 960 s each on 16 vCPUs (AMD EPYC, Intel Xeon).", "HSE06 single point in our DFT code, 4 runs (170 atoms): 704 to 1,156 s each on 16 vCPUs (AMD EPYC, Intel Xeon)."]}